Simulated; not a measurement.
{"formula": "LuTaO4", "space_group": "P2/c", "property": "a calculation that gave no result", "of": {"calculation": "a search for hops in a learned potential", "settings": {"ion": "O", "by": "interstitial"}}, "method": {"name": "a search for hops in a learned potential, for the crystal as relaxed in r²SCAN", "program": "UPET 0.3.1, and the DFT code"}, "notes": ["The remaining notes are on the crystal's structure and ground state.", "In a wide-gap oxide of Ti, V, Nb, Ta, Mo or W, the gap in r²SCAN is typically 0 to 15% below the measured edge of absorption, by our tests.", "With spin–orbit coupling a gap in r²SCAN is usually too narrow, so it needn't be nearer the real one than the gap without."], "structure": {"cell": {"a": 5.054, "b": 5.426, "c": 5.232, "beta": 96.04}, "sites": [["Lu", "2e", 0, 0.231, 0.25], ["Ta", "2f", 0.5, 0.6968, 0.25], ["O", "4g", 0.2476, 0.0832, 0.595], ["O", "4g", 0.2669, 0.4328, -0.001]], "relaxed_in": "r²SCAN", "starting_structure": "a calculated one from the Materials Project"}, "ground_state": {"method": "r²SCAN", "program": "dft", "energy_above_hull_meV_per_atom": 0, "magnetic_order": "none"}, "notes_on_the_results": {"notes": ["No barrier is given for interstitial O, since the search in the learned potential failed to reach the saddle of a hop that may decide the barrier, and a second search, in PET-OMat, gave no sound path either. So DFT had no sound path to calculate. The search ran in the learned potential PET-MAD, in a supercell of 48 atoms that repeats every 8.8 Å, with the crystal's lattice held. The interstitial and its saddles were then relaxed again in a cell of 288 atoms (15.3 Å), whose energies are given. The potential has no notion of charge. The interstitial can rest in several forms. Form A is at (0.61, 0.08, 0.02), with 1 Ta at 2.03 Å and 1 O at 1.47 Å. Form B, which is 0.35 eV higher, is at (0.39, 0.33, 0.14), with 2 Ta at 2.18 to 2.24 Å and 1 O at 1.47 Å. Form C, which is 0.56 eV higher, is at (0.34, 0.14, 0.09), with 1 Lu at 2.17 Å, 1 Ta at 2.17 Å, 1 O at 1.43 Å and 1 more O at 2.17 Å. Form D, which is 0.77 eV higher, is at (0.07, 0.55, 0.48), with 2 Lu at 2.14 to 2.23 Å and 1 O at 1.45 Å. Energies are counted from the interstitial's lowest form. The interstitial's lowest hops are one from form B to form D, in which 2 atoms move together, by 1.09 and 0.98 Å, with its saddle at 0.77 eV; one from form A to form C, in which 2 atoms move together, by 1.30 and 0.96 Å, at 0.77 eV; one from form C to form D, in which 2 atoms move together, by 1.84 and 1.70 Å, at 1.16 eV; one from form A to form B, in which 2 atoms move together, by 2.72 and 1.09 Å, at 1.38 eV in the smaller cell; one from form B to form D, in which 2 atoms move together, by 2.32 and 0.98 Å, at 1.59 eV. A saddle that is given only for the smaller cell couldn't be followed into the larger. Of 40 candidate hops, 6 were followed to a saddle. As the potential relaxes them, without DFT, the hops that it followed to a saddle cross the crystal along ⟨110⟩ at 1.59 eV, which is at best an upper limit. That figure doesn't count as a value. Halfway along, and roughly relaxed by the potential in the smaller cell, 2 hops whose saddles weren't reached lie at 0.28 eV (though its saddle is probably over 0.54) and 0.32 eV (though its saddle is probably over 0.54). The search broke down there, so that is no result. Their bands had their highest images at 17.35 eV and 2.18 eV when given up, which is no result either. The search was then repeated with PET-OMat as the potential. As the potential relaxes them, without DFT, the hops that it followed to a saddle cross the crystal along c at 0.91 eV, which fails a check and may be far off. That figure doesn't count as a value. As the potential relaxes it, a form of the interstitial has equivalent places 0.7 Å apart, which the search counts as one. No saddle was sought for the step between them, so if the path needs that step, the barrier may be higher. Halfway along, and roughly relaxed by the potential in the smaller cell, 2 hops whose saddles weren't reached lie at 0.68 eV (though its saddle is probably over 0.74) and 0.82 eV. The search broke down there, so that is no result. Their bands had their highest images at 13.91 eV and 8.76 eV when given up, which is no result either. Every barrier, place, length and energy here, but the perfect crystal's, comes from structures that the learned potential relaxed and DFT didn't. Fixed settings of the search for hops, unless a run says otherwise: BFGS relaxes the defect's forms to 0.015 eV/Å or for 150 steps, whichever comes first. A band starts with 5 to 9 images between its ends, and has springs of 1 eV/Å² and the improved tangent. FIRE moves it to 0.3 eV/Å or for 25 steps, and then, with its top image climbing and looser limits for the others, to 0.04 eV/Å or for 80 steps. A band that passes a resting place is split there. A top image that hasn't settled is then moved on its own, by BFGS. A hop is given up if its ends relax to other places, if over 0.12 eV/Å is left on its top image, or if an atom jumps over 2.2 Å between images. In a larger cell BFGS relaxes each form and saddle to 0.01 eV/Å or for 110 steps, with a saddle kept from moving along its band. Any band still running 120 minutes into the search is stopped, and so is any relaxation at 180 minutes. Within one search, any second potential only recalculates the energies, with no atom moved, and its figures aren't given here.", "In hindsight, the atoms don't move in step in the hops whose moves are 1.84 and 1.70 Å; and 2.32 and 0.98 Å, though they're said to move together. At the top of each path, at least one of them has under a third of the fastest one's pace, for the length of its move."]}, "run_times": {"this_calculation": ["The learned potential PET-MAD, relaxations and nudged elastic bands for an interstitial's hops (49 atoms, at least 6 paths, minima and saddles relaxed again with 289 atoms): 57 min on 16 vCPUs (AMD EPYC).", "The learned potential PET-OMat, relaxations and nudged elastic bands for an interstitial's hops (49 atoms, at least 18 paths, minima and saddles relaxed again with 289 atoms): 45 min on 16 vCPUs (Intel Xeon).", "Together these used 27 vCPU-hours."]}}